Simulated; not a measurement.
{"material": "amorphous Si₃₉Al₃₇B₂₄ oxynitride with 50% N", "family": "silicate glasses and oxynitrides", "design": {"base": "B", "second": "Al", "second_percent": 37, "third": "Si", "third_percent": 39, "fourth": null, "fourth_percent": 0, "nitrogen": 50}, "nominal_atomic_percent": {"Al": 15.7, "B": 10.19, "N": 28.78, "O": 28.78, "Si": 16.55}, "method": "One cell of this glass, which learned potentials quenched from the melt and DFT then relaxed. One cell's values scatter about the glass's. Springs kept the hot anions from pairing. So fast a quench leaves more disorder than a real glass has, and the composition may really crystallise or unmix. VASP then calculated the cells in r²SCAN+rVV10 at one k-point, without spin. A cell counts as relaxed if no force is over 0.15 eV/Å. A learned potential proposes how the ions follow a strain or a field, and directions in which it slides are pinned. That can leave one cell's modulus a fifth too high. The moduli are Voigt's averages, an upper bound. Neighbours are counted within 1.32 times the cation's usual distance to its three nearest anions, and their means are over the cations. The mean bond length averages each kind of bond's median. The formation energy is from the elements' crystals and molecules, whose runs had their own cutoff and k-meshes, with no correction. The electrons' responses are plain r²SCAN's. The spectrum is of independent electrons on a finer mesh, with the empty bands raised by HSE06's shift. Tauc's line is fitted where α is 30,000 to 200,000 per cm, and no gap is given where it ends well below the cells' lowest transitions. The index is at 633 nm, from ε∞ in a finite field, with that spectrum's dispersion.", "check_against_measurements": {"summary": "Against measurements on dense films and bulk glasses of oxides and oxynitrides, this method's mean error, and its root-mean-square error in a change, were: density 1% low and 5% (45 cases); Young's modulus 18% low and 21% (29 cases); index 1% high and 3% (34 cases); dielectric constant κ 3% low and 37% (76 cases); Tauc gap 13% low and 23% (31 cases, and 1 with no value). Over amorphous materials of all sorts, they were 1% high and 2% for 50 bond lengths, and 1% high and 13% for 53 coordination numbers. No formation energy or thermal conductivity was compared.", "properties": {"density": {"bar": "met", "least_change_taken_as_resolved": "12%"}, "Young's modulus": {"bar": "missed, with an error in a change of 21% (23% among films), against a bar of 11% and 64% for predicting no change", "least_change_taken_as_resolved": "26%"}, "refractive index": {"bar": "missed, with an error in a change of 4.1% among films, against a bar of 3.5% and 19% for predicting no change", "least_change_taken_as_resolved": "7%"}, "dielectric constant κ": {"bar": "missed, with an error in a change of 37% (45% among films), against a bar of 15% and 90% for predicting no change", "least_change_taken_as_resolved": "57%"}, "Tauc gap": {"bar": "missed, with an error in a change of 23%, against a bar of 9% and 39% for predicting no change", "least_change_taken_as_resolved": "26%"}, "mean bond length": {"bar": "missed, with an error in a change of 2.7% among films, against a bar of 2% and 22% for predicting no change", "least_change_taken_as_resolved": "4%"}, "mean coordination number": {"bar": "missed, with an error in a change of 13% (15% among films), against a bar of 10% and 69% for predicting no change", "least_change_taken_as_resolved": "17%"}}}, "atoms_in_the_cell": {"Al": 16, "B": 10, "N": 28, "O": 29, "Si": 16}, "density_g_per_cm3": 2.682, "youngs_modulus_gpa": 135.936, "mean_coordination": 3.857, "mean_bond_length_angstrom": 1.705, "formation_energy_ev_per_atom": -1.96, "bulk_modulus_gpa": 94.203, "shear_modulus_gpa": 53.964, "failures": [], "structure_from_the_learned_potential": {"cubic_cell_side_angstrom": 10.471, "positions_angstrom": {"Al": [[2.278, 4.03, 5.695], [6.196, 6.041, 8.417], [5.333, 2.721, 3.442], [0.312, 6.946, 5.779], [1.218, 0.092, 2.16], [2.874, 2.211, 8.6], [7.412, 9.136, 6.892], [10.202, 9.898, 6.85], [6.475, 0.916, 0.95], [8.887, 10.038, 4.062], [3.657, 1.452, 6.079], [10.057, 2.363, 5.039], [2.345, 6.158, 1.376], [2.502, 8.773, 6.068], [4.752, 5.663, 2.236], [3.945, 5.044, 9.619]], "B": [[1.74, 0.274, 10.471], [1.575, 2.564, 3.369], [9.137, 9.363, 9.095], [5.309, 8.077, 5.444], [8.025, 5.931, 5.864], [6.999, 3.818, 1.776], [8.054, 7.875, 9.567], [6.836, 4.975, 3.903], [0.522, 4.897, 10.158], [1.509, 0.627, 4.93]], "N": [[6.839, 2.478, 2.188], [4.345, 1.105, 7.768], [7.861, 8.646, 2.928], [4.335, 6.234, 8.249], [7.075, 5.189, 6.782], [2.244, 0.57, 9.172], [8.206, 0.459, 1.447], [6.408, 2.803, 7.088], [6.458, 1.762, 9.702], [8.925, 8.725, 10.452], [4.015, 7.374, 5.558], [8.868, 1.388, 4.007], [1.972, 5.936, 5.941], [3.361, 3.336, 9.938], [10.256, 9.44, 2.7], [8.268, 8.499, 8.32], [2.455, 9.842, 1.011], [6.204, 3.93, 4.513], [1.813, 8.116, 4.313], [5.539, 9.902, 1.777], [1.602, 1.12, 3.61], [0.616, 0.927, 0.636], [1.882, 3.006, 1.942], [1.079, 3.355, 4.473], [3.135, 5.878, 3.071], [4.106, 4.532, 6.084], [7.637, 6.036, 4.433], [7.344, 6.66, 9.805]], "O": [[0.379, 0.752, 5.757], [2.437, 2.624, 6.868], [8.291, 3.637, 8.738], [6.22, 7.936, 6.441], [5.812, 4.498, 9.34], [4.427, 1.881, 4.624], [4.587, 9.825, 9.841], [1.024, 7.203, 1.783], [4.02, 5.945, 0.659], [6.814, 0.185, 7.352], [0.44, 3.524, 10.1], [9.906, 10.298, 8.516], [3.332, 8.994, 7.584], [8.641, 6.294, 1.839], [4.473, 3.688, 2.126], [8.795, 9.481, 5.751], [2.597, 0.052, 5.584], [5.612, 7.184, 2.509], [9.806, 5.586, 10.126], [9.173, 3.249, 6.254], [1.695, 5.547, 10.295], [9.225, 6.312, 6.328], [6.634, 4.957, 2.462], [0.753, 8.48, 6.63], [4.227, 1.409, 1.167], [9.602, 2.857, 1.834], [5.579, 8.943, 4.405], [7.61, 4.167, 0.557], [9.954, 7.137, 3.977]], "Si": [[4.093, 10.199, 0.91], [6.024, 1.383, 8.019], [0.498, 2.56, 0.936], [8.503, 1.786, 2.436], [2.816, 6.735, 4.418], [8.437, 7.002, 3.276], [6.032, 8.682, 2.826], [3.411, 2.871, 1.099], [6.942, 3.361, 9.609], [8.874, 9.406, 1.525], [7.94, 3.623, 7.16], [3.6, 10.189, 8.59], [5.717, 4.065, 6.12], [0.658, 7.998, 3.092], [3.679, 6.064, 6.732], [8.38, 5.778, 0.326]]}}, "structure_relaxed_by_dft": {"cubic_cell_side_angstrom": 10.454, "positions_angstrom": {"Al": [[2.265, 4.025, 5.669], [6.172, 6.046, 8.412], [5.322, 2.727, 3.428], [0.293, 6.916, 5.812], [1.217, 0.079, 2.146], [2.871, 2.199, 8.576], [7.405, 9.108, 6.887], [10.184, 9.882, 6.834], [6.434, 0.926, 0.952], [8.862, 10.027, 4.06], [3.657, 1.459, 6.069], [10.028, 2.366, 5.036], [2.337, 6.166, 1.362], [2.504, 8.776, 6.032], [4.728, 5.656, 2.246], [3.919, 5.042, 9.613]], "B": [[1.729, 0.251, 10.439], [1.57, 2.538, 3.347], [9.141, 9.352, 9.079], [5.302, 8.062, 5.457], [7.999, 5.931, 5.868], [6.975, 3.825, 1.772], [8.065, 7.854, 9.551], [6.812, 4.989, 3.893], [0.529, 4.876, 10.14], [1.5, 0.63, 4.92]], "N": [[6.822, 2.487, 2.19], [4.343, 1.099, 7.754], [7.847, 8.624, 2.932], [4.307, 6.22, 8.24], [7.051, 5.185, 6.776], [2.255, 0.557, 9.156], [8.173, 0.457, 1.452], [6.402, 2.798, 7.078], [6.461, 1.762, 9.684], [8.929, 8.704, 10.441], [4.015, 7.356, 5.54], [8.836, 1.392, 4.009], [1.956, 5.933, 5.918], [3.368, 3.321, 9.907], [10.231, 9.432, 2.705], [8.282, 8.479, 8.303], [2.453, 9.815, 1.011], [6.185, 3.94, 4.501], [1.868, 8.161, 4.253], [5.529, 9.871, 1.788], [1.595, 1.095, 3.592], [0.595, 0.897, 0.615], [1.88, 2.959, 1.913], [1.08, 3.336, 4.448], [3.095, 5.836, 3.063], [4.088, 4.527, 6.075], [7.632, 6.027, 4.433], [7.339, 6.646, 9.792]], "O": [[0.361, 0.75, 5.739], [2.434, 2.63, 6.855], [8.286, 3.649, 8.729], [6.212, 7.9, 6.458], [5.801, 4.502, 9.347], [4.429, 1.886, 4.616], [4.587, 9.787, 9.823], [1.011, 7.199, 1.77], [4.016, 5.955, 0.662], [6.805, 0.173, 7.342], [0.442, 3.501, 10.065], [9.903, 10.299, 8.497], [3.338, 8.971, 7.55], [8.652, 6.276, 1.853], [4.465, 3.682, 2.108], [8.776, 9.457, 5.741], [2.593, 0.073, 5.585], [5.556, 7.177, 2.583], [9.804, 5.575, 10.127], [9.164, 3.271, 6.247], [1.713, 5.523, 10.264], [9.197, 6.31, 6.348], [6.599, 4.972, 2.445], [0.76, 8.473, 6.586], [4.259, 1.396, 1.147], [9.587, 2.842, 1.825], [5.587, 8.958, 4.439], [7.615, 4.162, 0.564], [9.965, 7.13, 3.996]], "Si": [[4.091, 10.16, 0.913], [6.024, 1.378, 8.011], [0.488, 2.532, 0.917], [8.477, 1.787, 2.434], [2.81, 6.74, 4.391], [8.441, 6.992, 3.286], [6.019, 8.672, 2.856], [3.412, 2.855, 1.079], [6.934, 3.365, 9.596], [8.861, 9.399, 1.518], [7.924, 3.634, 7.153], [3.607, 10.159, 8.566], [5.7, 4.057, 6.106], [0.671, 8.0, 3.087], [3.662, 6.056, 6.72], [8.372, 5.771, 0.335]]}}, "run_times": ["melt and quench on the learned potential PET-MAD-S 1.6 (with VASP's single points, to correct its pressure), 6 runs (99 to 104 atoms): 5,905 to 7,288 s each on 4 vCPUs (AMD EPYC).", "r²SCAN+rVV10 relaxation in VASP, 6 runs (99 to 104 atoms): 185 to 1,720 s each on 16 vCPUs (AMD EPYC, Intel Xeon).", "r²SCAN response to a field in VASP, 4 runs (99 to 104 atoms): 699 to 1,099 s each on 16 vCPUs (AMD EPYC).", "r²SCAN response to a field in VASP (again, by damped steps, as the Born charges had missed their sum rule) (99 atoms): 950 s on 16 vCPUs (Intel Xeon).", "r²SCAN+rVV10 force constants in VASP, 4 runs (99 to 104 atoms): 367 to 497 s each on 16 vCPUs (AMD EPYC, Intel Xeon).", "r²SCAN+rVV10 elastic constants in VASP, 6 runs (99 to 104 atoms): 611 to 1,123 s each on 16 vCPUs (AMD EPYC, Intel Xeon).", "HSE06 levels in VASP, 4 runs (99 to 104 atoms): 87 to 286 s each on 16 vCPUs (AMD EPYC).", "r²SCAN optical spectrum in VASP, 4 runs (99 to 104 atoms): 322 to 475 s each on 16 vCPUs (AMD EPYC)."]}